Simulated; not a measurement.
{"material": "AuIn₂ with Ag on 1 of 7 Au sites", "family": "alloyed compounds of solder joints and wire bonds", "design": {"compound": "AuIn2", "pad_additive": "Ag", "pad_percent": 10, "solder_additive": "none", "solder_percent": 20}, "formula": "Au6AgIn14", "started_from": "a measured structure of the plain compound (Wyckoff, Crystal Structures, volume 1, 1963; Crystallography Open Database 9009001)", "space_group_of_that_start": "Fm-3m", "method": "r²SCAN, at 0 K, with the cell and atoms relaxed and without spin–orbit coupling", "check_against_measurements": {"summary": "For plain compounds the change of volume passed its check against diffraction, where differences between two missed by 1.6 percentage points (root mean square, 106 crystals), or 2.1 for those of Fe and Co (19). So did an additive's effect on it in alloys without Fe or Co, missing by 0.8 in 10 series. The heat was compared with calorimetry on 52 crystals, and on 11 additions, whose effects it missed by 3.7 kJ for each mole of atoms, against a bar of 2.5, and the energy above rivals is unchecked.", "properties": {"change of volume": {"bar": "missed, with an error in an additive's effect of 1.01 percentage points in alloys with Fe or Co, the only ones that missed, against a bar of 1 and 1.7 for predicting no change", "least_change_taken_as_resolved": "2.2 percentage points"}, "heat of reaction": {"bar": "missed, with an error in a change of 11 kJ for each mole of atoms, against a bar of 8 and 27 for predicting no change", "least_change_taken_as_resolved": "11.1 kJ/mol of atoms"}}}, "warnings": "The compound is in the lowest of the ordered structures that were tried, which isn't always the one that is known, and it may form only when hot or under pressure. Most measured compounds of Cu, Ni, Fe and Co give out more heat than is calculated, so a positive heat needn't mean that one doesn't form. The rivals are the elements and a list of binary compounds, calculated in the same way, with no solid solutions or ternary compounds. Phonons aren't tested.", "volume_change_on_forming_from_the_solid_elements_percent": 1.5, "heat_of_formation_kJ_per_mole_of_atoms": -26.42, "energy_above_its_rivals_kJ_per_mole_of_atoms": -0.01, "rivals_lowest_mixture_by_shares_of_the_atoms": {"AgIn2": 0.143, "AuIn2": 0.857}, "largest_move_of_an_atom_on_relaxing_angstrom": 0.0, "largest_strain_of_the_cells_shape_percent": 0.1, "passes_the_test_of_stability": true, "test_of_stability": "On relaxing, no atom moves by over 0.6 Å and the cell's shape strains by at most 12%. The crystal also lies at most 5 kJ for each mole of atoms above its rivals, or, if the compound without additives already lies above its own rivals, at most 5 kJ more than that.", "volume_cubic_angstrom_per_atom": 23.698, "density_g_per_cm3": 9.667, "structure_before_relaxing": {"cell_angstrom": [[6.1588, 3.5558, 3.8013], [-6.1588, 3.5558, 3.8013], [0.0, -7.1116, 3.8013]], "symbols": ["Ag", "In", "In", "Au", "In", "In", "Au", "In", "In", "Au", "In", "In", "Au", "In", "In", "Au", "In", "In", "Au", "In", "In"], "fractional_positions": [[-0.0, 0.0, 0.0], [0.96429, 0.67857, 0.10714], [0.89286, 0.03571, 0.32143], [0.85714, 0.71429, 0.42857], [0.82143, 0.39286, 0.53571], [0.75, 0.75, 0.75], [0.28571, 0.57143, 0.14286], [0.25, 0.25, 0.25], [0.17857, 0.60714, 0.46429], [0.57143, 0.14286, 0.28571], [0.53571, 0.82143, 0.39286], [0.46429, 0.17857, 0.60714], [0.42857, 0.85714, 0.71429], [0.39286, 0.53571, 0.82143], [0.32143, 0.89286, 0.03571], [0.71429, 0.42857, 0.85714], [0.67857, 0.10714, 0.96429], [0.60714, 0.46429, 0.17857], [0.14286, 0.28571, 0.57143], [0.10714, 0.96429, 0.67857], [0.03571, 0.32143, 0.89286]]}, "structure_after_relaxing": {"cell_angstrom": [[6.1498, 3.5506, 3.7987], [-6.1498, 3.5506, 3.7987], [-0.0, -7.1011, 3.7987]], "symbols": ["Ag", "In", "In", "Au", "In", "In", "Au", "In", "In", "Au", "In", "In", "Au", "In", "In", "Au", "In", "In", "Au", "In", "In"], "fractional_positions": [[0.0, 0.0, -0.0], [0.96431, 0.67853, 0.1067], [0.8933, 0.03569, 0.32147], [0.85699, 0.71379, 0.4284], [0.82138, 0.39262, 0.536], [0.75014, 0.75014, 0.75014], [0.28621, 0.5716, 0.14301], [0.24986, 0.24986, 0.24986], [0.17862, 0.60738, 0.464], [0.5716, 0.14301, 0.28621], [0.536, 0.82138, 0.39262], [0.464, 0.17862, 0.60738], [0.4284, 0.85699, 0.71379], [0.39262, 0.536, 0.82138], [0.32147, 0.8933, 0.03569], [0.71379, 0.4284, 0.85699], [0.67853, 0.1067, 0.96431], [0.60738, 0.464, 0.17862], [0.14301, 0.28621, 0.5716], [0.1067, 0.96431, 0.67853], [0.03569, 0.32147, 0.8933]]}, "additives_sites": "One ordered arrangement, the lowest that the learned potential PET-MAD found on relaxing candidates. It also gave the starting volume.", "unused_percentage": "Where the design's additive is \"none\", nothing is added, and the percentage beside it has no effect.", "run_times": ["search of arrangements with the learned potential PET-MAD (21 atoms): 16 s on 16 vCPUs (AMD EPYC).", "r²SCAN relaxation of the cell, 2 runs (21 atoms): 25 to 131 s each on 16 vCPUs (AMD EPYC, Intel Xeon).", "r²SCAN bands in the DFT code (21 atoms): 28 s on 16 vCPUs (AMD EPYC)."]}